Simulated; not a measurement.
{"formula": "La3Pd4Ge4", "space_group": "Immm", "property": "electric field gradients and quadrupole couplings", "method": {"name": "r²SCAN", "program": "our DFT code", "known_error": "In our tests on 74 crystals, 83 quadrupole couplings of various elements lay typically 10% from the measured ones, and within 25% four times in five, though small ones can be far off."}, "notes": ["The gradients are for atoms at rest. Vzz is the tensor's principal value of largest size. A coupling is the size of eQVzz/h, for the isotope's tabulated quadrupole moment Q (Stone, IAEA, INDC(NDS)-0833, 2021). A site's number counts its element's sites in the structure's order."], "caution": "Some of these results are doubtful; see the notes after them.", "values": {"sites": {"La1": {"Vzz_1e21_V_per_m2": -2.84, "asymmetry": 0.55, "Vzz_axis": "along a", "isotope": "139La", "quadrupole_coupling_size_MHz": 14.1, "highest_NQR_line_MHz": 2.93}, "La2": {"Vzz_1e21_V_per_m2": 3.5, "asymmetry": 0.78, "Vzz_axis": "along b", "isotope": "139La", "quadrupole_coupling_size_MHz": 17.4, "highest_NQR_line_MHz": 3.5}, "Pd1": {"Vzz_1e21_V_per_m2": 1.59, "asymmetry": 0.17, "isotope": "105Pd", "quadrupole_coupling_size_MHz": 25.4, "highest_NQR_line_MHz": 7.58}, "Pd2": {"Vzz_1e21_V_per_m2": 15.9, "asymmetry": 0.38, "isotope": "105Pd", "quadrupole_coupling_size_MHz": 254, "highest_NQR_line_MHz": 74.1}, "Ge1": {"Vzz_1e21_V_per_m2": 6.33, "asymmetry": 0.55, "isotope": "73Ge", "quadrupole_coupling_size_MHz": 30.0, "highest_NQR_line_MHz": 4.88}, "Ge2": {"Vzz_1e21_V_per_m2": 1.03, "asymmetry": 0.72, "isotope": "73Ge", "quadrupole_coupling_size_MHz": 4.87, "highest_NQR_line_MHz": 0.777}}}, "structure": {"cell": {"a": 4.252, "b": 4.399, "c": 25.158}, "sites": [["La", "2a", 0, 0, 0], ["La", "4j", 0.5, 0, 0.3518], ["Pd", "4i", 0, 0, 0.2495], ["Pd", "4j", 0.5, 0, 0.0975], ["Ge", "4i", 0, 0, 0.45], ["Ge", "4j", 0.5, 0, 0.1971]], "relaxed_in": "r²SCAN", "starting_structure": "a calculated one from the Materials Project"}, "ground_state": {"method": "r²SCAN", "program": "our DFT code", "energy_above_hull_meV_per_atom": 0, "magnetic_order": "none"}, "notes_on_the_results": {"notes": ["The gradient at Pd1 and Pd2 is what is left of large parts that cancel. In our repeats of gradients over 0.3 × 10²¹ V/m² that passed our other checks, our DFT code's and VASP's sizes differed by over a quarter at 3 of 36 sites of Pd and 12 of 55 of Pt.", "At Pd1, Pd2, Ge1 and Ge2, a coarser mesh of k-points may change the gradient by up to a quarter, or by 0.04 × 10²¹ V/m² where it is small."]}, "run_times": {"this_property": ["Our DFT code, r²SCAN single point with electric field gradients (11 atoms, 880 k-points): 23 s on 16 vCPUs (AMD EPYC).", "Our DFT code, r²SCAN single point with electric field gradients (11 atoms, 400 k-points): 36 s on 4 vCPUs (AMD EPYC).", "Together these used 8.5 vCPU-minutes."]}}